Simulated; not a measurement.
{"formula": "Rb2BiHBr6", "space_group": "Cm", "property": "relaxed structure and formation energy", "method": {"name": "r²SCAN+rVV10", "program": "dft"}, "notes": ["A learned potential took the relaxation's first steps, and DFT finished it. No distortion of lower symmetry was looked for, except any that an order of spins or orbitals brings, so the crystal may be unstable against one.", "The values with spin–orbit coupling rest on a further run, with no atom moved. All the others leave it out. In our tests on four compounds of Pb, formation energies lay 0.12 eV per atom below measured enthalpies on average without the coupling, and 0.03 below with it.", "The hull is built from a list of measured and predicted phases of these elements, in the same method. Most of those were relaxed by a learned potential and then loosely by DFT, which in a few left the potential's cell as it was.", "Without spin–orbit coupling, which lowers free atoms of Tl, Pb, Bi and Po, the cohesive energy is too high.", "A label such as Br1 counts that element's sites, in the structure's order.", "The formation energy is relative to bcc Rb, rhombohedral Bi, H₂ molecules and solid Br₂.", "Our list of phases has no other structure of this formula, so none was compared.", "Without spin–orbit coupling, the gap in r²SCAN+rVV10 of a compound of Pb, Bi or Po can be far wider than the real one, as it is in PbTe and Bi₂Te₃.", "With spin–orbit coupling a gap in r²SCAN+rVV10 is usually too narrow, so it needn't be nearer the real one than the gap without."], "structure": {"cell": {"a": 10.452, "b": 11.938, "c": 7.254, "beta": 133.65}, "sites": [["Rb", "4b", 0, 0.2487, 0], ["Bi", "2a", 0.0203, 0, 0.5215], ["H", "2a", 0.7201, 0, 0.8007], ["Br", "2a", 0.1846, 0, 0.3542], ["Br", "2a", 0.3259, 0, 0.0178], ["Br", "2a", 0.66, 0, 0.9527], ["Br", "2a", 0.7805, 0, 0.6196], ["Br", "4b", 0.0004, 0.2391, 0.502]], "relaxed_in": "r²SCAN+rVV10", "before_relaxation": {"source": "a calculated one from the Alexandria database", "space_group": "Cm", "cell": {"a": 10.745, "b": 12.511, "c": 7.377, "beta": 132.74}, "sites": [["Rb", "4b", 0, 0.25, 0], ["Bi", "2a", 0.0265, 0, 0.5266], ["H", "2a", 0.7346, 0, 0.8124], ["Br", "2a", 0.1826, 0, 0.3519], ["Br", "2a", 0.3259, 0, 0.0086], ["Br", "2a", 0.6766, 0, 0.9688], ["Br", "2a", 0.7857, 0, 0.6265], ["Br", "4b", 0.0084, 0.23, 0.511]]}}, "values": {"formation_energy_eV_per_atom": -1.201, "energy_above_hull_meV_per_atom": 23, "cohesive_energy_eV_per_atom": 2.74, "band_gap_eV": 3.42, "gap_is_direct": false, "least_direct_gap_eV": 3.57, "density_g_per_cm3": 4.36, "volume_Å3_per_atom": 32.75, "magnetic_order": "none", "formation_energy_with_spin_orbit_eV_per_atom": -1.164, "band_gap_with_spin_orbit_eV": 2.62, "least_direct_gap_with_spin_orbit_eV": 2.89, "dimensions_of_bonding": 3, "is_polar": true, "nearest_neighbours_Å": {"H–Br": 1.6, "Bi–Br": 2.7, "Rb–Br": 3.51}, "neighbours": {"Rb": "8 Br at 3.51 to 3.79 Å [4 more Br at 4.43 to 4.53 Å]", "Bi": "6 Br at 2.70 to 3.12 Å [BiBr₆ octahedron, uneven bonds, angles 83 to 95°]", "H": "2 Br at 1.60 and 1.81 Å (178° apart)", "Br1 and Br2": "1 Bi at 2.70 Å and 2 Rb at 3.51 to 3.56 Å", "Br3": "1 H at 1.60 Å, 1 Bi at 3.12 Å and 2 Rb at 3.56 Å", "Br4": "1 H at 1.81 Å, 1 Bi at 3.04 Å and 2 Rb at 3.60 Å", "Br5": "1 Bi at 2.86 Å and 4 Rb at 3.62 to 3.79 Å"}, "lowest_mixture_of_other_formulas": [{"formula": "Rb2BiBr5", "space_group": "Pnma", "share_of_atoms": 0.8, "formation_energy_eV_per_atom": -1.464, "structure_is_by_analogy": true}, {"formula": "HBr", "space_group": "Cmc2_1", "share_of_atoms": 0.2, "formation_energy_eV_per_atom": -0.264, "structure_is_from": "the Materials Project"}], "energy_above_that_mixture_meV_per_atom": 23}, "notes_on_the_results": {"notes": ["No moments survive from a start with parallel spins.", "The band gap is indirect, from a point near k = (1, 0.33, −0.5) to the zone-boundary point k = (0.5, 0.5, 0). The least direct gap lies at the zone-boundary point k = (0.5, 0.5, 0). Here k is in the reciprocal axes of the conventional cell."], "on_the_method": {"known_error": "On compounds with a large volume per atom in our tests, it missed measured formation enthalpies by 0.06 eV per atom and volumes by 1.7% on average. Its competing phases and elements may have used any of our builds. Put on one zero, their energies agreed within 0.13 meV per atom in nine of ten, but about one magnetic run in fifty ended in another state."}}, "run_times": {"relaxation_and_ground_state": ["The learned potential PET-MAD, first guess at the structure, which DFT may not use (10 atoms): 10 s on 4 vCPUs (AMD EPYC).", "r²SCAN+rVV10 single point, 2 runs (10 atoms): 11 s (3×3×3 k-mesh) and 25 s (36 k-points, spin-polarised) on 4 vCPUs (Intel Xeon).", "r²SCAN+rVV10 single point (10 atoms, 5×5×5 k-mesh): 7 s on 16 vCPUs (Intel Xeon).", "r²SCAN+rVV10 relaxation (10 atoms, 36 k-points, 7 steps): 6 s on 16 vCPUs (Intel Xeon).", "r²SCAN+rVV10 single point with band energies, 2 runs (10 atoms, 36 k-points): 7 s (bands at 36 k-points) and 10 s (bands at 88 k-points) on 16 vCPUs (Intel Xeon).", "r²SCAN+rVV10 single point with band energies (10 atoms, 36 k-points, bands at 27 k-points): 26 s on 4 vCPUs (Intel Xeon).", "r²SCAN+rVV10+SOC single point with band energies, 2 runs (10 atoms, 3×3×3 k-mesh): 11 s (bands at 12 k-points) and 15 s (with a search for the band edges over many further k-points) on 16 vCPUs (Intel Xeon).", "Together these used 20 vCPU-minutes."]}}